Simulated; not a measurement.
{"material": "amorphous Si₆₃Al₃₇ oxynitride with 30% N", "family": "silicate glasses and oxynitrides", "design": {"base": "Si", "second": "Al", "second_percent": 37, "third": null, "third_percent": 0, "fourth": null, "fourth_percent": 0, "nitrogen": 30}, "nominal_atomic_percent": {"Al": 14.35, "N": 18.36, "O": 42.85, "Si": 24.44}, "method": "One cell of this glass, which learned potentials quenched from the melt and DFT then relaxed. One cell's values scatter about the glass's. Springs kept the hot anions from pairing. So fast a quench leaves more disorder than a real glass has, and the composition may really crystallise or unmix. VASP then calculated the cells in r²SCAN+rVV10 at one k-point, without spin. A cell counts as relaxed if no force is over 0.15 eV/Å. A learned potential proposes how the ions follow a strain or a field, and directions in which it slides are pinned. That can leave one cell's modulus a fifth too high. The moduli are Voigt's averages, an upper bound. Neighbours are counted within 1.32 times the cation's usual distance to its three nearest anions, and their means are over the cations. The mean bond length averages each kind of bond's median. The formation energy is from the elements' crystals and molecules, whose runs had their own cutoff and k-meshes, with no correction. The electrons' responses are plain r²SCAN's. The spectrum is of independent electrons on a finer mesh, with the empty bands raised by HSE06's shift. Tauc's line is fitted where α is 30,000 to 200,000 per cm, and no gap is given where it ends well below the cells' lowest transitions. The index is at 633 nm, from ε∞ in a finite field, with that spectrum's dispersion.", "check_against_measurements": {"summary": "Against measurements on dense films and bulk glasses of oxides and oxynitrides, this method's mean error, and its root-mean-square error in a change, were: density 1% low and 5% (45 cases); Young's modulus 18% low and 21% (29 cases); index 1% high and 3% (34 cases); dielectric constant κ 3% low and 37% (76 cases); Tauc gap 13% low and 23% (31 cases, and 1 with no value). Over amorphous materials of all sorts, they were 1% high and 2% for 50 bond lengths, and 1% high and 13% for 53 coordination numbers. No formation energy or thermal conductivity was compared.", "properties": {"density": {"bar": "met", "least_change_taken_as_resolved": "12%"}, "Young's modulus": {"bar": "missed, with an error in a change of 21% (23% among films), against a bar of 11% and 64% for predicting no change", "least_change_taken_as_resolved": "26%"}, "refractive index": {"bar": "missed, with an error in a change of 4.1% among films, against a bar of 3.5% and 19% for predicting no change", "least_change_taken_as_resolved": "7%"}, "dielectric constant κ": {"bar": "missed, with an error in a change of 37% (45% among films), against a bar of 15% and 90% for predicting no change", "least_change_taken_as_resolved": "45%"}, "Tauc gap": {"bar": "missed, with an error in a change of 23%, against a bar of 9% and 39% for predicting no change", "least_change_taken_as_resolved": "26%"}, "mean bond length": {"bar": "missed, with an error in a change of 2.7% among films, against a bar of 2% and 22% for predicting no change", "least_change_taken_as_resolved": "4%"}, "mean coordination number": {"bar": "missed, with an error in a change of 13% (15% among films), against a bar of 10% and 69% for predicting no change", "least_change_taken_as_resolved": "17%"}}}, "atoms_in_the_cell": {"Al": 14, "N": 18, "O": 42, "Si": 24}, "density_g_per_cm3": 2.86, "youngs_modulus_gpa": 156.996, "mean_coordination": 4.105, "mean_bond_length_angstrom": 1.737, "formation_energy_ev_per_atom": -2.39, "bulk_modulus_gpa": 115.832, "shear_modulus_gpa": 61.61, "failures": [], "structure_from_the_learned_potential": {"cubic_cell_side_angstrom": 10.476, "positions_angstrom": {"Al": [[0.815, 2.707, 10.173], [4.898, 10.135, 6.854], [7.225, 8.651, 5.16], [5.995, 10.072, 0.843], [2.556, 9.082, 4.696], [1.821, 5.24, 0.418], [2.326, 6.876, 8.907], [7.628, 10.071, 7.721], [8.192, 8.477, 10.021], [0.883, 5.898, 6.398], [6.958, 1.607, 9.453], [4.657, 7.395, 5.257], [10.239, 3.395, 4.853], [6.475, 7.357, 2.341]], "N": [[0.932, 6.657, 10.162], [9.34, 0.148, 6.86], [4.443, 1.441, 5.686], [4.86, 6.811, 1.629], [0.427, 4.101, 6.357], [8.06, 10.052, 4.403], [1.598, 3.524, 1.054], [6.178, 3.464, 2.985], [7.554, 5.634, 7.704], [6.196, 0.981, 7.773], [1.437, 9.358, 1.392], [0.463, 6.4, 4.587], [0.608, 9.176, 4.983], [6.38, 1.388, 0.709], [2.516, 8.664, 9.636], [2.111, 5.999, 2.177], [3.358, 0.181, 7.679], [3.439, 2.645, 3.173]], "O": [[0.126, 1.212, 0.242], [10.163, 6.624, 7.438], [7.997, 1.691, 2.914], [0.969, 3.902, 3.581], [9.847, 8.855, 10.326], [3.341, 7.567, 3.987], [8.617, 7.617, 5.735], [2.753, 0.592, 10.253], [10.008, 5.641, 2.053], [5.159, 6.326, 6.502], [1.496, 1.022, 5.901], [8.232, 8.266, 8.237], [6.44, 9.217, 6.592], [1.104, 1.361, 2.637], [6.108, 7.721, 4.153], [3.959, 8.897, 5.881], [4.388, 9.571, 1.267], [4.256, 5.248, 3.677], [3.405, 5.803, 9.947], [8.821, 3.918, 4.01], [0.799, 10.293, 8.514], [9.813, 1.576, 4.781], [7.899, 7.236, 0.813], [8.497, 0.594, 9.125], [2.593, 2.801, 7.384], [9.5, 10.296, 2.074], [8.573, 4.948, 10.424], [7.035, 9.135, 2.088], [1.268, 4.15, 9.13], [6.708, 9.392, 9.879], [7.183, 2.033, 5.447], [5.531, 0.92, 3.199], [5.712, 3.691, 6.844], [9.115, 7.999, 3.286], [6.058, 5.462, 9.941], [2.288, 6.499, 7.224], [0.107, 2.241, 8.417], [7.488, 5.709, 2.547], [3.113, 10.468, 3.837], [6.906, 5.187, 5.059], [4.407, 4.234, 1.187], [7.329, 3.236, 9.036]], "Si": [[8.642, 6.954, 7.345], [1.106, 3.427, 7.688], [2.358, 10.211, 8.887], [9.94, 0.709, 8.346], [4.547, 3.907, 2.779], [6.515, 1.912, 2.285], [8.18, 1.246, 4.457], [2.92, 1.409, 6.646], [6.289, 5.196, 6.556], [1.826, 2.816, 2.522], [0.068, 0.209, 5.659], [7.39, 4.797, 9.258], [8.456, 9.456, 2.878], [10.045, 7.828, 4.652], [0.453, 0.32, 1.547], [7.366, 4.472, 3.712], [4.749, 5.622, 0.383], [3.581, 6.484, 2.766], [2.956, 9.648, 0.629], [0.786, 5.581, 3.118], [5.937, 2.116, 6.511], [4.112, 1.222, 3.928], [0.837, 8.248, 0.101], [8.633, 5.859, 1.28]]}}, "structure_relaxed_by_dft": {"cubic_cell_side_angstrom": 10.469, "positions_angstrom": {"Al": [[0.789, 2.718, 10.172], [4.903, 10.121, 6.853], [7.22, 8.634, 5.161], [5.984, 10.06, 0.842], [2.551, 9.076, 4.685], [1.803, 5.233, 0.401], [2.33, 6.874, 8.902], [7.628, 10.069, 7.72], [8.182, 8.483, 10.014], [0.898, 5.892, 6.387], [6.946, 1.604, 9.445], [4.648, 7.391, 5.25], [10.235, 3.39, 4.846], [6.463, 7.351, 2.341]], "N": [[0.926, 6.657, 10.146], [9.342, 0.144, 6.873], [4.437, 1.451, 5.681], [4.854, 6.805, 1.616], [0.438, 4.095, 6.348], [8.057, 10.038, 4.403], [1.598, 3.524, 1.05], [6.179, 3.458, 2.985], [7.563, 5.62, 7.689], [6.193, 0.978, 7.768], [1.43, 9.353, 1.393], [0.465, 6.393, 4.584], [0.611, 9.173, 4.98], [6.366, 1.381, 0.705], [2.524, 8.658, 9.637], [2.107, 6.002, 2.165], [3.365, 0.178, 7.672], [3.437, 2.645, 3.167]], "O": [[0.117, 1.212, 0.242], [10.168, 6.619, 7.423], [7.994, 1.683, 2.905], [0.975, 3.902, 3.578], [9.839, 8.863, 10.309], [3.336, 7.563, 3.979], [8.613, 7.608, 5.732], [2.776, 0.596, 10.256], [10.001, 5.631, 2.053], [5.163, 6.332, 6.5], [1.494, 1.037, 5.9], [8.229, 8.255, 8.236], [6.444, 9.205, 6.594], [1.092, 1.365, 2.642], [6.101, 7.713, 4.149], [3.962, 8.902, 5.863], [4.383, 9.556, 1.283], [4.248, 5.248, 3.674], [3.396, 5.787, 9.933], [8.82, 3.911, 4.0], [0.818, 10.302, 8.513], [9.801, 1.573, 4.787], [7.902, 7.242, 0.809], [8.485, 0.595, 9.131], [2.587, 2.792, 7.41], [9.487, 10.283, 2.072], [8.568, 4.951, 10.413], [7.024, 9.127, 2.084], [1.244, 4.164, 9.131], [6.691, 9.383, 9.866], [7.176, 2.032, 5.444], [5.527, 0.917, 3.203], [5.703, 3.692, 6.841], [9.101, 7.986, 3.287], [6.051, 5.456, 9.919], [2.303, 6.494, 7.216], [0.095, 2.247, 8.428], [7.483, 5.708, 2.54], [3.103, 10.463, 3.827], [6.895, 5.19, 5.047], [4.413, 4.227, 1.182], [7.328, 3.23, 9.031]], "Si": [[8.644, 6.946, 7.341], [1.099, 3.428, 7.69], [2.376, 10.205, 8.884], [9.934, 0.702, 8.363], [4.55, 3.904, 2.777], [6.509, 1.905, 2.279], [8.17, 1.24, 4.452], [2.922, 1.412, 6.649], [6.287, 5.192, 6.55], [1.825, 2.815, 2.517], [0.07, 0.21, 5.663], [7.389, 4.791, 9.246], [8.444, 9.445, 2.876], [10.041, 7.821, 4.653], [0.447, 0.319, 1.552], [7.364, 4.467, 3.706], [4.743, 5.614, 0.374], [3.578, 6.483, 2.753], [2.952, 9.641, 0.642], [0.79, 5.581, 3.113], [5.93, 2.114, 6.513], [4.103, 1.224, 3.927], [0.834, 8.248, 0.095], [8.631, 5.864, 1.278]]}}, "run_times": ["melt and quench on the learned potential PET-MAD-S 1.6 (with VASP's single points, to correct its pressure), 6 runs (98 atoms): 5,170 to 7,918 s each on 4 vCPUs (AMD EPYC).", "r²SCAN+rVV10 relaxation in VASP, 6 runs (98 atoms): 201 to 307 s each on 16 vCPUs (AMD EPYC, Intel Xeon).", "r²SCAN response to a field in VASP, 4 runs (98 atoms): 493 to 1,416 s each on 16 vCPUs (AMD EPYC).", "r²SCAN+rVV10 force constants in VASP, 4 runs (98 atoms): 286 to 608 s each on 16 vCPUs (AMD EPYC, Intel Xeon).", "r²SCAN+rVV10 elastic constants in VASP, 6 runs (98 atoms): 432 to 780 s each on 16 vCPUs (AMD EPYC, Intel Xeon).", "HSE06 levels in VASP, 4 runs (98 atoms): 81 to 147 s each on 16 vCPUs (AMD EPYC, Intel Xeon).", "r²SCAN optical spectrum in VASP, 4 runs (98 atoms): 304 to 559 s each on 16 vCPUs (AMD EPYC, Intel Xeon)."]}